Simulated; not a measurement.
{"series": "Crystals in Immm with 4 C, 1+2 Sc and 1 X in the primitive cell: Hall coefficients", "what_changes": "the element X, and at times its site or the structure's type", "about": "These values are gathered from the members' own records, and the series may have further members that aren't given here. A pair of members is compared in the methods that have both. The methods disagree on it if two put it in opposite orders, each by more than any stated margin, and it's otherwise too close to tell if one is within that margin. Signs are counted likewise. A percentage is null where the mean size is within the margin. Agreement between methods doesn't show that they're right.", "quantities": [{"quantity": "the mean weak-field Hall coefficient at 295 K, for equal mean free paths, in 1e-10 m³/C", "methods_and_checks": ["Plane-wave PAW DFT, on perfect crystals at zero pressure, some of which may really be disordered, or stable only at another pressure or temperature. The main method is r²SCAN. Every method takes the main one's 0 K lattice. The transport is semiclassical, and the scattering isn't calculated: all states are assumed to have equal paths. The mean is a third of the Hall tensor's trace, and is negative for electrons. Our Hall coefficients missed their lab check, which was fixed beforehand for equal paths. In 15 nonmagnetic compounds at room temperature, two of them silicides and none an aluminide, the main method's differed from the measured ones by a median 59%, with one sign wrong, and 5 of 14 elements' signs were wrong too. For equal times the compounds' differed by 57%, with no sign wrong. With the phonons' own scattering they differed by 39%, with no sign wrong, in the 14 that gave a value. Most of the measurements are of films or were read off figures, and three doubtful ones were left out. Other studies of three of our worst misses, which we looked for only afterwards, differ from those used by up to tenfold and lie nearer to ours, so these figures may overstate our errors up to twofold."], "members": [{"member": "Sc3NiC4 (Immm)", "note": "The mean Hall coefficient's sign depends on the scattering: r²SCAN's for equal paths is the opposite of that for equal times and the phonons' own scattering in r²SCAN, and so may be wrong. In r²SCAN its bands' parts of the mean Hall coefficient for equal paths nearly cancel, so unequal scattering could change even its sign. In r²SCAN its ρλ differs 3.2-fold between directions, so a polycrystal's Hall coefficient can lie far from this mean.", "r²SCAN": -0.651, "PBEsol": -0.613, "LAK": 2.16, "HSE06": 10.0}, {"member": "Sc3RuC4 (Immm)", "note": "Its lattice has imaginary harmonic phonons at 295 K in r²SCAN, of up to 20i meV. Whether the real crystal keeps this structure wasn't calculated. In r²SCAN the program warned that its phonons hadn't converged with their meshes. The mean Hall coefficient's sign depends on the scattering: r²SCAN's for equal paths is the opposite of that for equal times, and so may be wrong. In r²SCAN its bands' parts of the mean Hall coefficient for equal paths nearly cancel, so unequal scattering could change even its sign. In r²SCAN its ρλ differs 4.9-fold between directions, so a polycrystal's Hall coefficient can lie far from this mean.", "r²SCAN": -1.19, "PBEsol": -2.33, "LAK": -0.367, "HSE06": -0.869, "r²SCAN with spin–orbit coupling": 2.36}, {"member": "Sc3RhC4 (Immm)", "note": "In HSE06 the program warned of a possible lower state, with a gap or unpaired spins, though true metals can get that warning too. None was searched for. Its lattice has imaginary harmonic phonons at 295 K in r²SCAN, of up to 16i meV. Whether the real crystal keeps this structure wasn't calculated. For a field along at least one axis, the Hall coefficient's sign depends on the scattering. In r²SCAN its ρλ differs 8-fold between directions, so a polycrystal's Hall coefficient can lie far from this mean.", "r²SCAN": 2.1, "PBEsol": 0.431, "LAK": 2.08, "HSE06": 1.57, "r²SCAN with spin–orbit coupling": 2.11}, {"member": "Sc3OsC4 (Immm)", "note": "The mean Hall coefficient's sign depends on the scattering: r²SCAN's for equal paths is the opposite of that for equal times, and so may be wrong. In r²SCAN its bands' parts of the mean Hall coefficient for equal paths nearly cancel, so unequal scattering could change even its sign. In r²SCAN its ρλ differs 6.7-fold between directions, so a polycrystal's Hall coefficient can lie far from this mean.", "r²SCAN": -0.361, "PBEsol": -1.12, "LAK": -0.381, "HSE06": -0.186, "r²SCAN with spin–orbit coupling": 1.64}], "agreement": {"margin": 0.05, "all methods": {"on_each_member's_sign": {"agree": 1, "disagree": 3}, "on_each_pair's_order": {"agree": 2, "disagree": 4}}, "PBEsol against r²SCAN": {"on_each_member's_sign": {"agree": 4, "disagree": 0}, "on_each_pair's_order": {"agree": 5, "disagree": 1}, "mean_difference": -0.883, "mean_absolute_difference_as_percent_of_the_mean_size": 83.8, "mean_absolute_difference_in_changes_between_members_as_percent_of_their_mean_size": 54.2}, "LAK against r²SCAN": {"on_each_member's_sign": {"agree": 3, "disagree": 1}, "on_each_pair's_order": {"agree": 3, "disagree": 2, "too_close_to_tell": 1}, "mean_difference": 0.898, "mean_absolute_difference_as_percent_of_the_mean_size": 85.4, "mean_absolute_difference_in_changes_between_members_as_percent_of_their_mean_size": 91.9}, "HSE06 against r²SCAN": {"on_each_member's_sign": {"agree": 3, "disagree": 1}, "on_each_pair's_order": {"agree": 4, "disagree": 2}, "mean_difference": 2.65, "mean_absolute_difference_as_percent_of_the_mean_size": 271.4, "mean_absolute_difference_in_changes_between_members_as_percent_of_their_mean_size": 331.6}, "r²SCAN with spin–orbit coupling against r²SCAN": {"on_each_member's_sign": {"agree": 1, "disagree": 2}, "on_each_pair's_order": {"agree": 1, "disagree": 2}, "mean_difference": 1.85, "mean_absolute_difference_as_percent_of_the_mean_size": 152.3, "mean_absolute_difference_in_changes_between_members_as_percent_of_their_mean_size": 107.6}}}, {"quantity": "the mean weak-field Hall coefficient at 295 K, for equal relaxation times, in 1e-10 m³/C", "methods_and_checks": ["Plane-wave PAW DFT, on perfect crystals at zero pressure, some of which may really be disordered, or stable only at another pressure or temperature. The main method is r²SCAN. Every method takes the main one's 0 K lattice. The transport is semiclassical, and the scattering isn't calculated: all states are assumed to have equal times. The mean is a third of the Hall tensor's trace, and is negative for electrons. Our Hall coefficients missed their lab check, which was fixed beforehand for equal paths. In 15 nonmagnetic compounds at room temperature, two of them silicides and none an aluminide, the main method's differed from the measured ones by a median 59%, with one sign wrong, and 5 of 14 elements' signs were wrong too. For equal times the compounds' differed by 57%, with no sign wrong. With the phonons' own scattering they differed by 39%, with no sign wrong, in the 14 that gave a value. Most of the measurements are of films or were read off figures, and three doubtful ones were left out. Other studies of three of our worst misses, which we looked for only afterwards, differ from those used by up to tenfold and lie nearer to ours, so these figures may overstate our errors up to twofold."], "members": [{"member": "Sc3NiC4 (Immm)", "note": "The mean Hall coefficient's sign depends on the scattering: r²SCAN's for equal paths is the opposite of that for equal times and the phonons' own scattering in r²SCAN, and so may be wrong. In r²SCAN its bands' parts of the mean Hall coefficient for equal paths nearly cancel, so unequal scattering could change even its sign. In r²SCAN its ρλ differs 3.2-fold between directions, so a polycrystal's Hall coefficient can lie far from this mean.", "r²SCAN": 7.31, "PBEsol": 2.37, "LAK": 11.1, "HSE06": 15.1}, {"member": "Sc3RuC4 (Immm)", "note": "Its lattice has imaginary harmonic phonons at 295 K in r²SCAN, of up to 20i meV. Whether the real crystal keeps this structure wasn't calculated. In r²SCAN the program warned that its phonons hadn't converged with their meshes. The mean Hall coefficient's sign depends on the scattering: r²SCAN's for equal paths is the opposite of that for equal times, and so may be wrong. In r²SCAN its bands' parts of the mean Hall coefficient for equal paths nearly cancel, so unequal scattering could change even its sign. In r²SCAN its ρλ differs 4.9-fold between directions, so a polycrystal's Hall coefficient can lie far from this mean.", "r²SCAN": 3.2, "PBEsol": 2.65, "LAK": 3.7, "HSE06": 4.8, "r²SCAN with spin–orbit coupling": 5.11}, {"member": "Sc3RhC4 (Immm)", "note": "In HSE06 the program warned of a possible lower state, with a gap or unpaired spins, though true metals can get that warning too. None was searched for. Its lattice has imaginary harmonic phonons at 295 K in r²SCAN, of up to 16i meV. Whether the real crystal keeps this structure wasn't calculated. For a field along at least one axis, the Hall coefficient's sign depends on the scattering. In r²SCAN its ρλ differs 8-fold between directions, so a polycrystal's Hall coefficient can lie far from this mean.", "r²SCAN": 2.86, "PBEsol": 2.59, "LAK": 2.98, "HSE06": 3.77, "r²SCAN with spin–orbit coupling": 2.91}, {"member": "Sc3OsC4 (Immm)", "note": "The mean Hall coefficient's sign depends on the scattering: r²SCAN's for equal paths is the opposite of that for equal times, and so may be wrong. In r²SCAN its bands' parts of the mean Hall coefficient for equal paths nearly cancel, so unequal scattering could change even its sign. In r²SCAN its ρλ differs 6.7-fold between directions, so a polycrystal's Hall coefficient can lie far from this mean.", "r²SCAN": 0.52, "PBEsol": 0.383, "LAK": 0.459, "HSE06": 0.269, "r²SCAN with spin–orbit coupling": 2.11}], "agreement": {"margin": 0.05, "all methods": {"on_each_member's_sign": {"agree": 4, "disagree": 0}, "on_each_pair's_order": {"agree": 4, "disagree": 2}}, "PBEsol against r²SCAN": {"on_each_member's_sign": {"agree": 4, "disagree": 0}, "on_each_pair's_order": {"agree": 4, "disagree": 2}, "mean_difference": -1.47, "mean_absolute_difference_as_percent_of_the_mean_size": 42.5, "mean_absolute_difference_in_changes_between_members_as_percent_of_their_mean_size": 70.9}, "LAK against r²SCAN": {"on_each_member's_sign": {"agree": 4, "disagree": 0}, "on_each_pair's_order": {"agree": 6, "disagree": 0}, "mean_difference": 1.09, "mean_absolute_difference_as_percent_of_the_mean_size": 32.2, "mean_absolute_difference_in_changes_between_members_as_percent_of_their_mean_size": 57.6}, "HSE06 against r²SCAN": {"on_each_member's_sign": {"agree": 4, "disagree": 0}, "on_each_pair's_order": {"agree": 6, "disagree": 0}, "mean_difference": 2.51, "mean_absolute_difference_as_percent_of_the_mean_size": 76.0, "mean_absolute_difference_in_changes_between_members_as_percent_of_their_mean_size": 119.8}, "r²SCAN with spin–orbit coupling against r²SCAN": {"on_each_member's_sign": {"agree": 3, "disagree": 0}, "on_each_pair's_order": {"agree": 3, "disagree": 0}, "mean_difference": 1.18, "mean_absolute_difference_as_percent_of_the_mean_size": 54.0, "mean_absolute_difference_in_changes_between_members_as_percent_of_their_mean_size": 69.4}}}, {"quantity": "the transverse magnetoresistance at 295 K, in 10 T and for a path of 10 nm, in %", "methods_and_checks": ["Plane-wave PAW DFT, on perfect crystals at zero pressure, some of which may really be disordered, or stable only at another pressure or temperature. The main method is r²SCAN. Every method takes the main one's 0 K lattice. The transport is semiclassical, and the scattering isn't calculated: all states are assumed to have equal paths. It's a mean over three axes at right angles, and has no lab check."], "members": [{"member": "Sc3NiC4 (Immm)", "note": "In LAK and HSE06 the program warned that the magnetoresistance hadn't converged for some directions of the field.", "r²SCAN": 1.4, "PBEsol": 1.2, "LAK": 1.7, "HSE06": 1.7}, {"member": "Sc3RuC4 (Immm)", "note": "Its lattice has imaginary harmonic phonons at 295 K in r²SCAN, of up to 20i meV. Whether the real crystal keeps this structure wasn't calculated. In r²SCAN the program warned that its phonons hadn't converged with their meshes.", "r²SCAN": 1.9, "PBEsol": 2.1, "LAK": 1.7, "HSE06": 1.8, "r²SCAN with spin–orbit coupling": 1.1}, {"member": "Sc3RhC4 (Immm)", "note": "In HSE06 the program warned of a possible lower state, with a gap or unpaired spins, though true metals can get that warning too. None was searched for. Its lattice has imaginary harmonic phonons at 295 K in r²SCAN, of up to 16i meV. Whether the real crystal keeps this structure wasn't calculated.", "r²SCAN": 0.67, "PBEsol": 0.82, "LAK": 0.64, "HSE06": 0.59, "r²SCAN with spin–orbit coupling": 0.62}, {"member": "Sc3OsC4 (Immm)", "r²SCAN": 0.64, "PBEsol": 0.92, "LAK": 0.55, "HSE06": 0.48, "r²SCAN with spin–orbit coupling": 0.7}], "agreement": {"margin": 0.01, "all methods": {"on_each_member's_sign": {"agree": 4, "disagree": 0}, "on_each_pair's_order": {"agree": 4, "disagree": 1, "too_close_to_tell": 1}}, "PBEsol against r²SCAN": {"on_each_member's_sign": {"agree": 4, "disagree": 0}, "on_each_pair's_order": {"agree": 5, "disagree": 1}, "mean_difference": 0.108, "mean_absolute_difference_as_percent_of_the_mean_size": 18.0, "mean_absolute_difference_in_changes_between_members_as_percent_of_their_mean_size": 33.0}, "LAK against r²SCAN": {"on_each_member's_sign": {"agree": 4, "disagree": 0}, "on_each_pair's_order": {"agree": 5, "disagree": 0, "too_close_to_tell": 1}, "mean_difference": -0.005, "mean_absolute_difference_as_percent_of_the_mean_size": 13.4, "mean_absolute_difference_in_changes_between_members_as_percent_of_their_mean_size": 34.6}, "HSE06 against r²SCAN": {"on_each_member's_sign": {"agree": 4, "disagree": 0}, "on_each_pair's_order": {"agree": 6, "disagree": 0}, "mean_difference": -0.01, "mean_absolute_difference_as_percent_of_the_mean_size": 13.9, "mean_absolute_difference_in_changes_between_members_as_percent_of_their_mean_size": 31.0}, "r²SCAN with spin–orbit coupling against r²SCAN": {"on_each_member's_sign": {"agree": 3, "disagree": 0}, "on_each_pair's_order": {"agree": 2, "disagree": 1}, "mean_difference": -0.263, "mean_absolute_difference_as_percent_of_the_mean_size": 28.3, "mean_absolute_difference_in_changes_between_members_as_percent_of_their_mean_size": 68.3}}}]}